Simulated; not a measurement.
{"formula": "K4As3", "space_group": "Cmcm", "property": "magnetic ground state among collinear orders", "method": {"name": "r²SCAN+rVV10", "program": "dft", "known_error": "On insulators without a U in our tests, it told rightly whether a magnet has a net moment or is an antiferromagnet in 124 of 135, missed measured ordered moments by 0.4 μB on average, and gave an order to 9 of 22 that really have none. Its competing phases and elements may have used any of our builds. Put on one zero, their energies agreed within 0.13 meV per atom in nine of ten, but about one magnetic run in fifty ended in another state."}, "notes": ["The moments are spins alone, and a site's is that within a sphere whose radius is about 0.4 of its atom's shortest bond.", "A label such as As1 counts that element's sites, in the structure's order."], "caution": "Some of these results are doubtful; see the notes after them.", "structure": {"cell": {"a": 5.062, "b": 11.524, "c": 15.437}, "sites": [["K", "4a", 0, 0, 0], ["K", "4c", 0, 0.0227, 0.25], ["K", "8f", 0, 0.3061, 0.1087], ["As", "4c", 0, 0.7225, 0.25], ["As", "8f", 0, 0.3891, 0.6178]], "relaxed_in": "r²SCAN+rVV10", "starting_structure": "a calculated one, made by putting other elements into a structure from the Materials Project or the Crystallography Open Database and relaxing it with the learned potential PET-OMat"}, "values": {"magnetic_order": "antiferromagnetic", "kind_of_order_is_decided_in_this_method": true, "net_moment_μB_per_formula_unit": 0.0, "site_moments_μB": {"As1": [0.11, -0.11], "As2": [0.05, -0.05]}, "list_of_orders": [{"order": "the ground state's order", "energy_meV_per_magnetic_atom": -18.5}, {"order": "no moments", "energy_meV_per_magnetic_atom": 0}]}, "ground_state": {"method": "r²SCAN+rVV10", "program": "dft", "energy_above_hull_meV_per_atom": 6}, "notes_on_the_results": {"notes": ["By their coarse meshes of k-points, the list's energies can be several meV off.", "Spins are opposed in all of the As1–As1 pairs at 5.06 Å and in half at 6.29 Å. The spins form (110) layers 2.1 to 2.6 Å apart, two up and two down.", "This is the lowest state found from seven collinear starts. The list's distances and energies, per magnetic atom, are from rougher runs with fewer k-points, on the structure relaxed from parallel spins. With the full k-points, and relaxed only where that promised a gain, this state lies 20 meV per magnetic atom below the state without moments. Relaxing this order promised next to no gain, so its structure is the one to which the parallel start relaxed. The atoms that count as magnetic here are 1/3 of the As.", "In r²SCAN+rVV10, a gap as narrow as this crystal's is often half the real one, or less."]}}